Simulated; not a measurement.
{"formula": "Rb2Pt3S4", "space_group": "Fmmm", "property": "large polarons", "method": {"name": "r²SCAN+rVV10, by Fröhlich's model and Feynman's solution of it, from the band masses, the Born charges and the vibrations at Γ, with the response to a field in r²SCAN", "program": "dft", "known_error": "In our tests on six simple semiconductors and halides, the electrons' coupling lay within 20% of the value that follows from measurements in five (listed by Devreese, arXiv:cond-mat/0004497) and was half of it in CuCl (whose measured phonon we took from memory), and holes, edges of d or f bands and compounds of Pb, Bi or Po weren't tested."}, "notes": ["Spin–orbit coupling is left out. Where an edge is made of the levels of Pt, other than s levels, it can change that carrier's mass severalfold, and the other values change with the mass.", "Masses are in electron masses, at the polar phonons' energy from each band edge, and α is the Fröhlich coupling. The model leaves out short-range forces, which can trap a carrier whatever its α.", "Here k is in the reciprocal vectors of the cell that is given.", "The remaining notes are on the crystal's structure and ground state.", "The gap in r²SCAN+rVV10 is typically 20 to 30% too narrow, by our tests."], "structure": {"cell": {"a": 6.344, "b": 10.894, "c": 12.715}, "sites": [["Rb", "8i", 0, 0, 0.3479], ["Pt", "4a", 0, 0, 0], ["Pt", "8e", 0.25, 0.25, 0], ["S", "16m", 0, 0.1671, 0.1172]], "relaxed_in": "r²SCAN+rVV10", "starting_structure": "a measured one from the Crystallography Open Database"}, "values": {"electron_frohlich_coupling": 1.95, "electron_polaron_binding_meV": 26, "electron_polaron_mass_m_e": 1.4, "hole_frohlich_coupling": 1.9, "hole_polaron_binding_meV": 25, "hole_polaron_mass_m_e": 1.4, "mean_longitudinal_polar_phonon_meV": 13}, "ground_state": {"method": "r²SCAN+rVV10", "program": "dft", "energy_above_hull_meV_per_atom": 16, "magnetic_order": "none"}, "notes_on_the_results": {"notes": ["ε∞ is 5.98 and ε₀ is 8.99, and 1/ε∞ − 1/ε₀, as a mean over directions, is 0.0576. The longitudinal polar modes that screen most lie between 9 and 36 meV. One mean stands for them only roughly.", "Electrons, at a point near k = (0.42, 0, 1): the conductivity mass is 0.86, and α uses ⟨√m⟩² = 1.0. Summed over the polar modes, α is 1.95, and with a mean phonon of 13 meV the length √(ħ/2mω) is 17.0 Å. The polaron is bound by 25.8 meV, and its mass is 1.4. With the band's anisotropy, the coupling is taken to add to the polaron's mass as α = 2.37 would in a round band. By direction and band, the masses run from about 0.44 to 3.5 or more, so one mass stands for them only roughly. Another valley at a point near k = (0, 0.72, 1), 0.08 eV further from the gap, is left out.", "Holes, at the zone-boundary point k = (0, 1, 1): the conductivity mass is 0.94, and α uses ⟨√m⟩² = 0.98. Summed over the polar modes, α is 1.90, and with a mean phonon of 13 meV the length √(ħ/2mω) is 17.5 Å. The polaron is bound by 24.8 meV, and its mass is 1.4."]}, "run_times": {"this_property": ["r²SCAN+rVV10 finite-difference Γ-point phonons with their ground state (9 atoms, 105 k-points): 42 s on 16 vCPUs (Intel Xeon).", "r²SCAN DFPT permittivity and Born charges with their ground state (9 atoms, 105 k-points, further k-points of its own for the field's response): 19 s on 16 vCPUs (AMD EPYC).", "r²SCAN+rVV10 single point with band energies (9 atoms, 45 k-points, bands at 98 k-points): 5 s on 16 vCPUs (Intel Xeon).", "r²SCAN+rVV10 single point with band energies, 4 runs (9 atoms, 45 k-points): from 9 s (bands at 7 k-points) to 15 s (bands at 56 k-points) on 4 vCPUs (Intel Xeon), summing to 43 s.", "Together these used 20 vCPU-minutes."]}}